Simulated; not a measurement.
{"formula": "YbAgO2", "space_group": "R-3m", "property": "Bader charges", "method": {"name": "r²SCAN, with Bader's analysis of the density", "program": "our DFT code", "known_error": "In our tests on over 100 crystals, our DFT code's and VASP's mean charges of an element differed by 0.01 e in the median, and by about 0.3 e at most, in perchlorates, where our DFT code's match a calculation with all the electrons."}, "notes": ["A Bader charge is not an oxidation state: in a salt it's usually smaller, and in an alloy it also counts how the atoms share the space.", "Our own script averages the atoms' charges, and gives any maximum of the density on a bond between two like atoms of a non-metal or metalloid to those atoms.", "The values leave out spin–orbit coupling.", "The remaining notes are on the crystal's structure and ground state.", "r²SCAN binds trivalent Yb too weakly, by about 0.6 eV for each Yb atom beyond its usual error, and divalent YbCl₂ by 0.4, in our tests against measurement. It also puts Yb's filled 4f levels too high, which narrows the gap of a compound of divalent Yb or closes it.", "Beside the open 4f shell of trivalent Ce, Eu or Yb, the gap in r²SCAN usually opens at the 4f levels, and was 4 to 8 times too narrow in our tests on five oxides.", "With spin–orbit coupling a gap in r²SCAN is usually too narrow, so it needn't be nearer the real one than the gap without.", "r²SCAN can choose the wrong magnetic order, or give one to a crystal that really has none."], "caution": "The crystal's structure or ground state is in some doubt; see the notes after the results.", "structure": {"cell": {"a": 3.435, "c": 18.54}, "sites": [["Ag", "3a", 0, 0, 0], ["Yb", "3b", 0, 0, 0.5], ["O", "6c", 0, 0, 0.1111]], "relaxed_in": "r²SCAN", "starting_structure": "a calculated one from the Materials Project"}, "values": {"mean_charges_e": {"Ag": 0.49, "Yb": 2.13, "O": -1.31}, "mean_basin_volumes_Å3": {"Ag": 22.9, "Yb": 12.4, "O": 13.9}}, "ground_state": {"method": "r²SCAN", "program": "our DFT code", "energy_above_hull_meV_per_atom": 0, "magnetic_order": "antiferromagnetic", "kind_of_order_is_decided_in_this_method": false}, "notes_on_the_results": {"notes": ["The remaining notes are on the crystal's structure and ground state.", "The magnetic order is undecided, since the lowest states are too close to rank with confidence.", "The gap depends on the order: in r²SCAN and on the same k-points, another state, with a net moment of 1.0 μB per formula unit, has a gap that is 0.16 eV narrower."]}, "run_times": {"this_property": ["Our DFT code, r²SCAN single point with Bader charges (8 atoms, 361 k-points, spin-polarised): 78 s on 4 vCPUs (Intel Xeon)."]}}